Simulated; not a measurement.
{"step": "In• + H₂ → In–H + H", "site": "a dangling bond on In, backed by two As and one O", "place": "0.7 Å into the InAs from interface 2, the lower cation-terminated (001) face of InAs under Al₂O₃", "stack": "Al₂O₃ on In-terminated InAs(001)", "series": ["a molecule that passivates one dangling bond and frees an H atom (at H112, a dangling bond on In, backed by two As and one O) in a stack of Al₂O₃ on In-terminated InAs(001), by the molecule", "the step X• + H₂ → X–H + H (X is the site's own atom), at the dangling bonds in a stack of Al₂O₃ on In-terminated InAs(001)"], "model": "The clean cell has 256 atoms and is 12.2 × 12.2 Å in the plane. It repeats 16 Å of InAs and 13 Å of amorphous Al₂O₃, with no vacuum. The cell is a periodic stack of 16 Å of InAs(001), at its own r²SCAN lattice in the plane, and 13 Å of amorphous Al₂O₃, of about 3.2 g/cm³. The channel's two faces have 34 In–O and 2 In–H bonds. The film has just enough oxygen to close every shell. The learned potentials NEP89 and PET-MAD melted the film and cooled it over about 140 ps, with restraints that kept the faces' chosen bonds, the layers and a small dipole, and kept it from crystallising. It was chosen from several such quenches for a clean gap and a weak field in the channel, in r²SCAN. r²SCAN made and undid 24 defects in it, to let it settle, and relaxed its atoms and its period. A real interface has many local structures, and this is only one model.", "method": "Plane-wave PAW DFT in our DFT code, with waves that fade out about a cutoff of 510 eV and end at 561, the one k-point (¼, ¼, ¼) and 0.01 eV of Gaussian smearing. A model of springs sketched routes for this step, with its possible partners and the sides from which they meet. PET-MAD and another learned potential followed those, and proposed 2 routes. The meta-GGA r²SCAN took a single point at each one's top, and relaxed the ends of each, with all atoms free in a fixed lattice. It ran a climbing-image nudged elastic band of five inner images on 1 of them. The screened hybrid HSE06 then relaxed that route's ends and band again. The values in the double range-separated hybrid HISS and the long-range corrected hybrid LC-ωPBE are single points on HSE06's structures. The values in r²SCAN+rVV10 and the GGA RPBE are single points on r²SCAN's structures. The periodic images of each stage's fitted dipole are removed by this study's own model of layered dielectrics. Every functional's start, top and end were solved with a search for lower electronic states. This is one step at one site of one model, and another mechanism can be lower. The energies have no vibrations, tunnelling or temperature.", "known_errors": "Against 10 measured activation energies of H₂'s reaction with dangling bonds and of the H's loss, with zero-point terms, HSE06 was 0.35 eV off on average (16% of their size). That missed our marks, but beat predicting no change between like cases. The others' mean misses were: HISS 0.36 eV (17%), r²SCAN 0.39 eV (18%). At the Si and Ge of a channel, its barriers counted from H₂ in the gas were on average 0.33 eV too low (21%), and its energies to free an H atom 0.48 eV too high (18%). Some of the measured barriers count from H₂ dissolved in the oxide, which could move that first error by 0.1 eV (6%) either way. Those are all in Si, SiGe, SiC or SiO₂, and no other material's, passivant's or step's energy was checked. In 162 cases drawn at random, a wider search from another seed found a top over 0.1 eV lower in r²SCAN for 11, by up to 1.05 eV (65% of its barrier). In 124 cases, VASP's r²SCAN barrier on the same structures differed by 0.01 eV on average (0.9%). A site alone was relaxed once from the clean stack's structure, with no search for lower forms. ", "notes": ["In HSE06 and r²SCAN the H that is given off ends bonded to In5, and not as a free atom.", "In HSE06, HISS, r²SCAN, r²SCAN+rVV10 and RPBE the start has an electron in the stack's own bands, or on atoms further from the site. Its energy then may depend on this thin cell, so no barrier or reaction energy uses it.", "In LC-ωPBE the start has spin or a change of bonds elsewhere in the stack. Its energy then depends on this thin cell, so no barrier or reaction energy uses it."], "conventions": "The reaction energy is the end's less the start's. Each is this route's own local minimum, with the reactants or the products side by side, and their lowest form can lie well under it. Atoms keep their numbers in the clean stack, but for added ones and the site's own H, which follow those, and z runs across the layers. Each near atom is given in one periodic image, so a bond may cross the cell's edge. An IAO charge is an atom's charge in our DFT code's intrinsic atomic orbitals.", "bonds_in_HSE06": {"broken": ["H257–H258"], "formed": ["In5–H258", "In6–O109", "In8–H257"]}, "reverse_barrier_eV": {"HSE06": 0.1, "HISS": 0.09, "LC-ωPBE": 0.11, "r²SCAN": 0.09, "r²SCAN+rVV10": 0.09, "RPBE": 0.08}, "eV over the neutral dangling bond alone and H₂ in the gas": {"top": {"HSE06": 2.19, "HISS": 2.13, "LC-ωPBE": 2.01}, "end": {"HSE06": 2.1, "HISS": 2.04, "LC-ωPBE": 1.91}}, "eV over the neutral passivated site alone and a free H atom": {"top": {"HSE06": 0.04, "HISS": 0.2, "LC-ωPBE": 0.28, "r²SCAN": -0.21, "r²SCAN+rVV10": -0.3, "RPBE": -0.08}, "end": {"HSE06": -0.06, "HISS": 0.11, "LC-ωPBE": 0.18, "r²SCAN": -0.31, "r²SCAN+rVV10": -0.39, "RPBE": -0.17}}, "reaction_energy_between_the_separated_parts_eV": {"HSE06": 2.15, "HISS": 1.93, "LC-ωPBE": 1.73}, "paths": {"HSE06": {"distance_along_it_angstrom": [0.0, 1.09, 1.8, 2.62, 3.46, 4.85, 5.53], "uncorrected_energy_eV": [0.0, 0.01, 0.1, 0.29, 0.15, 1.65, 1.56], "lengths_angstrom": {"In5–H258": [4.28, 3.8, 3.32, 2.79, 3.15, 2.15, 1.93], "In6–O109": [2.95, 2.98, 3.03, 2.98, 2.96, 2.51, 2.39], "In8–H257": [2.22, 2.27, 2.39, 2.67, 2.38, 1.72, 1.7], "H257–H258": [0.77, 0.76, 0.76, 0.75, 0.75, 1.73, 2.43]}}, "r²SCAN": {"distance_along_it_angstrom": [0.0, 1.01, 1.93, 3.33, 4.12, 5.17, 5.85], "uncorrected_energy_eV": [0.0, 0.08, 0.09, 0.38, 0.49, 1.53, 1.44], "lengths_angstrom": {"In5–H258": [4.31, 3.73, 3.43, 2.55, 2.33, 2.07, 1.92], "In6–O109": [2.72, 2.75, 2.84, 2.65, 2.59, 2.4, 2.34], "In8–H257": [2.2, 2.23, 2.32, 2.86, 2.29, 1.72, 1.7], "H257–H258": [0.76, 0.75, 0.76, 0.75, 0.76, 1.72, 2.42]}}}, "hydrogen's_vibrations_in_r²SCAN": {"moving_atoms_with_all_others_held": ["H257", "H258"], "harmonic_modes_per_cm": {"start": [373, 426, 638, 772, 906, 3989], "top": ["647i", 503, 568, 588, 626, 1755], "end": [481, 529, 583, 650, 1077, 1876], "H₂ in the gas": [4437]}, "zero_point_energy_to_add_eV": {"barrier": {"H": -0.19, "D": -0.134}, "top_over_H₂_in_the_gas": {"H": -0.02, "D": -0.02}, "reverse_barrier": {"H": -0.072, "D": -0.051}, "reaction_energy": {"H": -0.118, "D": -0.084}}}, "electrons_in_HSE06": {"gap of InAs, eV": 0.25, "start": {"iao_charges": {"H257": 0.04, "H258": 0.07, "In8": 0.66}, "hirshfeld_spins": {"In1": 0.05, "In19": 0.04, "In2": 0.03, "As14": 0.03}}, "top": {"iao_charges": {"H257": -0.12, "H258": 0.01, "In8": 0.55}, "hirshfeld_spins": {"H258": 0.37, "As13": 0.13, "In5": 0.07, "In8": 0.06}, "localised orbitals over the valence edge of InAs": [{"eV": 1.06, "spin": "down", "filling": 0.0, "largest_shares": {"H258": 0.31, "As13": 0.1}}]}, "end": {"iao_charges": {"H257": -0.15, "H258": -0.07, "In8": 0.57}, "hirshfeld_spins": {"As13": 0.29, "H258": 0.24, "In5": 0.08, "In23": 0.05}, "localised orbitals over the valence edge of InAs": [{"eV": 1.08, "spin": "down", "filling": 0.0, "largest_shares": {"H258": 0.19, "As13": 0.17, "In23": 0.05, "In22": 0.04}}]}}, "ends_in_HSE06": {"start": [{"atom": "H257", "bonds_angstrom": {"H258": 0.767}}, {"atom": "H258", "bonds_angstrom": {"H257": 0.767}}, {"atom": "In8", "bonds_angstrom": {"O103": 2.075, "As16": 2.53, "As13": 2.551}, "bond_angles_degrees": [99.0, 123.2, 128.3]}], "end": [{"atom": "H257", "bonds_angstrom": {"In8": 1.7}}, {"atom": "H258", "bonds_angstrom": {"In5": 1.934}}, {"atom": "In8", "bonds_angstrom": {"H257": 1.7, "O103": 2.123, "As16": 2.587, "As13": 2.642}, "bond_angles_degrees": [91.0, 102.9, 108.3, 109.4, 119.3, 125.9]}]}, "near_atoms_in_HSE06_angstrom": {"start": {"H258": [1.27, 1.54, -0.56], "H257": [1.43, 0.89, -0.2], "In5": [-1.55, -1.24, 1.05], "O165": [-0.28, 0.67, -2.34], "Al183": [-1.88, 0.09, -1.75], "In8": [1.17, 2.18, 1.58], "O102": [-2.51, 0.32, -0.12], "O109": [0.0, -2.28, 0.33], "Al139": [1.19, -2.13, -0.89], "As13": [-0.16, 0.29, 2.66], "O138": [2.46, -0.94, -0.56], "O124": [-1.91, -1.71, -1.8], "Al142": [0.78, -0.33, -3.4], "Al122": [-0.22, 2.45, -2.75], "Al182": [3.38, 0.05, -1.69], "O103": [0.47, 3.77, 0.45], "O186": [-1.69, 2.92, -1.96], "O202": [1.22, 3.08, -1.96], "O218": [2.52, 0.19, -3.2], "O242": [3.83, 1.74, -1.42], "Al160": [2.92, 2.95, -2.49], "In7": [-1.38, 4.57, 0.99], "In6": [1.61, -4.62, 1.13], "Al248": [1.57, 4.61, -0.73], "As16": [3.11, 3.33, 2.73], "O201": [3.17, 4.49, -1.59]}, "top, those over 0.1 Å from the start": {"H258": [0.0, 0.0, 0.0], "H257": [1.35, 1.02, -0.36], "In5": [-1.41, -1.27, 1.0], "In8": [1.28, 1.95, 1.08], "O109": [0.06, -2.58, 0.39], "In6": [1.47, -4.55, 1.07], "As16": [2.98, 3.21, 2.57]}, "end, those over 0.1 Å from the start": {"H258": [-0.2, -0.11, 0.28], "H257": [1.73, 1.2, -0.4], "In5": [-1.48, -1.42, 0.91], "In8": [1.34, 1.96, 1.07], "O102": [-2.65, 0.29, -0.08], "O109": [0.07, -2.71, 0.38], "As13": [-0.1, 0.29, 2.52], "O138": [2.45, -1.03, -0.51], "O124": [-1.91, -1.7, -1.7], "Al182": [3.31, 0.1, -1.59], "O202": [1.19, 3.17, -2.01], "In6": [1.43, -4.55, 1.05], "As16": [2.99, 3.23, 2.61]}}, "in_a_second_code_eV": {"about": "r²SCAN single points on the same structures, over the start and uncorrected.", "VASP 6.6.1": {"top": 1.54, "end": 1.45}, "our DFT code": {"top": 1.53, "end": 1.44}}, "run_times": ["r²SCAN relaxation in our DFT code (256 atoms): 126 s on 16 vCPUs (AMD EPYC).", "r²SCAN single point with a search for lower states in our DFT code (256 atoms): 169 s on 32 vCPUs (Intel Xeon).", "searches for saddles and their ends with a learned potential, and not DFT (257 atoms): 19 s on one shared H100.", "r²SCAN single point in our DFT code, 2 runs (257 atoms): 132 to 348 s each on 16 vCPUs (AMD EPYC, Intel Xeon).", "r²SCAN relaxation of a reaction's end in our DFT code, 4 runs (257 atoms): 235 to 1,044 s each on 16 vCPUs (AMD EPYC, AMD EPYC 9755, Intel Xeon).", "search of the reaction's routes with the learned potential PET-MAD (257 atoms): 1,337 s on 16 vCPUs (AMD EPYC).", "r²SCAN elastic band in our DFT code (257 atoms): 3,671 s on 32 vCPUs (AMD EPYC).", "r²SCAN single point with a search for lower states in our DFT code, 4 runs (255 to 257 atoms): 17 to 18 s each on one H100.", "r²SCAN relaxation of a reaction's end in our DFT code (255 atoms): 23 s on one H100.", "HSE06 relaxation in our DFT code (256 atoms): 28 s on one H100.", "HSE06 single point with a search for lower states in our DFT code (256 atoms): 52 s on one H200.", "HSE06 relaxation of a reaction's end in our DFT code, 3 runs (255 to 257 atoms): 33 to 43 s each on one H100.", "HSE06 elastic band in our DFT code (257 atoms): 463 s on one H100.", "HSE06 single point with a search for lower states in our DFT code, 4 runs (255 to 257 atoms): 53 to 65 s each on one H100.", "HISS single point with a search for lower states in our DFT code, 4 runs (255 to 257 atoms): 63 to 79 s each on one H100.", "HISS single point with a search for lower states in our DFT code (256 atoms): 79 s on one H200.", "RPBE single point with a search for lower states in our DFT code, 5 runs (255 to 257 atoms): 12 to 15 s each on one H100.", "r²SCAN+rVV10 single point with a search for lower states in our DFT code, 5 runs (255 to 257 atoms): 14 to 17 s each on one H100.", "LC-ωPBE single point with a search for lower states in our DFT code, 5 runs (255 to 257 atoms): 104 to 181 s each on one H100.", "r²SCAN displacements of hydrogen in our DFT code, 3 runs (257 atoms): 1,113 to 1,900 s each on 16 vCPUs (AMD EPYC, Intel Xeon)."]}